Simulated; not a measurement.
{"formula": "BaSrPbO4", "space_group": "Cmcm", "property": "relaxed structure and formation energy", "method": {"name": "r²SCAN", "program": "dft", "known_error": "On oxides and halides in our tests, it missed measured formation enthalpies by 0.07 eV per atom and volumes by 1% on average. Its competing phases and elements may have used any of our builds. Put on one zero, their energies agreed within 0.13 meV per atom in nine of ten, but about one magnetic run in fifty ended in another state."}, "notes": ["A learned potential took the relaxation's first steps, and DFT finished it. No distortion of lower symmetry was looked for, except any that an order of spins or orbitals brings, so the crystal may be unstable against one.", "The values with spin–orbit coupling rest on a further run, with no atom moved. All the others leave it out. In our tests on four compounds of Pb, formation energies lay 0.12 eV per atom below measured enthalpies on average without the coupling, and 0.03 below with it.", "The hull is built from a list of measured and predicted phases of these elements, in the same method. Most of those were relaxed by a learned potential and then loosely by DFT, which in a few left the potential's cell as it was.", "Without spin–orbit coupling, which lowers free atoms of Tl, Pb, Bi and Po, the cohesive energy is too high.", "A label such as O1 counts that element's sites, in the structure's order.", "The formation energy is relative to bcc Ba, fcc Sr (ferromagnetic in r²SCAN, unlike the real metal; the moments lower that metal by about 8 meV per Sr atom), fcc Pb and O₂ molecules.", "Our list of phases has no other structure of this formula, so none was compared.", "The gap in r²SCAN is typically 20 to 30% too narrow, by our tests."], "values": {"formation_energy_eV_per_atom": -2.19, "energy_above_hull_meV_per_atom": 54, "cohesive_energy_eV_per_atom": 4.76, "band_gap_eV": 1.79, "gap_is_direct": false, "least_direct_gap_eV": 1.81, "density_g_per_cm3": 6.92, "volume_Å3_per_atom": 17.0, "magnetic_order": "none", "formation_energy_with_spin_orbit_eV_per_atom": -2.156, "band_gap_with_spin_orbit_eV": 1.79, "least_direct_gap_with_spin_orbit_eV": 1.79, "dimensions_of_bonding": 3, "is_polar": false, "nearest_neighbours_Å": {"Pb–O": 2.13, "Sr–O": 2.43, "Ba–O": 2.48}, "neighbours": {"Ba": "9 O (1 at 2.48, 4 at 2.86 and 4 at 3.04 Å)", "Sr": "9 O (1 at 2.43 and 8 at 2.83 to 3.05 Å)", "Pb": "6 O (1 at 2.13, 4 at 2.14 and 1 at 2.17 Å) [PbO₆ octahedron]", "O1": "1 Pb at 2.17 Å, 3 Sr (1 at 2.43 and 2 at 3.05 Å) and 2 Ba at 3.04 Å", "O2": "1 Pb at 2.13 Å, 3 Ba (1 at 2.48 and 2 at 3.04 Å) and 2 Sr at 3.04 Å", "O3": "2 Pb at 2.14 Å (180° apart), 2 Sr at 2.83 Å and 2 Ba at 2.86 Å"}, "shortest_distances_of_other_pairs_Å": {"Sr–Pb": 3.53, "Ba–Pb": 3.56, "Ba–Sr": 3.74}, "lowest_mixture_of_other_formulas": [{"formula": "Ba2PbO4", "space_group": "I4/mmm", "share_of_atoms": 0.5, "formation_energy_eV_per_atom": -2.217, "structure_is_from": "the Materials Project"}, {"formula": "Sr2PbO4", "space_group": "Pbam", "share_of_atoms": 0.5, "formation_energy_eV_per_atom": -2.272, "structure_is_from": "the Materials Project"}], "energy_above_that_mixture_meV_per_atom": 54}, "structure": {"cell": {"a": 6.059, "b": 12.954, "c": 6.065}, "sites": [["Ba", "4c", 0, 0.1032, 0.25], ["Sr", "4c", 0, 0.3922, 0.25], ["Pb", "4c", 0, 0.747, 0.25], ["O", "4c", 0, 0.5798, 0.25], ["O", "4c", 0, 0.9118, 0.25], ["O", "8d", 0.25, 0.25, 0]], "relaxed_in": "r²SCAN", "before_relaxation": {"source": "a calculated one from the Alexandria database", "space_group": "Cmcm", "cell": {"a": 6.149, "b": 13.074, "c": 6.154}, "sites": [["Ba", "4c", 0, 0.104, 0.25], ["Sr", "4c", 0, 0.3925, 0.25], ["Pb", "4c", 0, 0.747, 0.25], ["O", "4c", 0, 0.579, 0.25], ["O", "4c", 0, 0.9121, 0.25], ["O", "8d", 0.25, 0.25, 0]]}}, "notes_on_the_results": {"notes": ["Through its 9 O, Ba shares faces with 5 Sr and 4 Pb, edges with 2 Ba and 2 Sr, and corners with 8 Ba and 1 Pb. Through its 9 O, Sr shares faces with 5 Ba and 4 Pb, edges with 2 Ba and 2 Sr, and corners with 8 Sr and 1 Pb. Through its 6 O, Pb shares faces with 4 Ba and 4 Sr, and corners with 1 Ba, 1 Sr and 4 Pb (Pb–O–Pb 180°).", "No moments survive from a start with parallel spins.", "The band gap is indirect, from a point near k = (0.36, 0, 0.32) to Γ. The least direct gap lies at Γ. Here k is in the reciprocal axes of the conventional cell."]}, "run_times": {"relaxation_and_ground_state": ["The learned potential PET-MAD, first guess at the structure, which DFT may not use (14 atoms): 14 s on 4 vCPUs (Intel Xeon).", "r²SCAN single point, 3 runs (14 atoms): from 12 s (36 k-points) to 20 s (36 k-points, spin-polarised) on 4 vCPUs (Intel Xeon), summing to 47 s.", "r²SCAN relaxation (14 atoms, 36 k-points, 6 steps): 22 s on 4 vCPUs (Intel Xeon).", "r²SCAN single point with band energies (14 atoms, 36 k-points, bands at 77 k-points): 10 s on 16 vCPUs (Intel Xeon).", "r²SCAN single point with band energies, 2 runs (14 atoms, 36 k-points): 14 s (bands at 15 k-points) and 21 s (bands at 39 k-points) on 4 vCPUs (Intel Xeon).", "r²SCAN+SOC single point with band energies (14 atoms, 36 k-points, bands at 11 k-points): 15 s on 16 vCPUs (Intel Xeon).", "Together these used 15 vCPU-minutes."]}}